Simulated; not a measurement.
{"formula": "GdAgGe", "space_group": "P-62m", "property": "the elastic constants, and the bulk, shear and Young's moduli, in HSE06", "method": {"name": "small strains in HSE06, starting from the crystal as relaxed in HSE06", "program": "dft", "run_in": "HSE06", "in_general": "The crystal is relaxed in HSE06, with D3 dispersion if its ground state is in HSE06+D3 or has layers, chains or molecules, and strained slightly along each independent direction, in its magnetic order. Each cell's atoms are relaxed on a coarse k-mesh, and r²SCAN's change of stress on a fine one corrects for that, except in magnetic, correlated or nearly gapless insulators. The moduli are Hill's means at 0 K. The DFT code relaxes the crystal and each strained cell's atoms, and gives the stresses. Our own scripts combine them and fit the constants.", "caveats": ["Those differ slightly, which adds to the error of any difference between the runs, and can by itself fail a check."]}, "values": {"bulk_modulus_in_HSE06_in_GPa": 85, "shear_modulus_in_HSE06_in_GPa": 55, "Young's_modulus_in_HSE06_in_GPa": 136}, "structure": {"cell": {"a": 7.201, "c": 4.264}, "sites": [["Gd", "3f", 0.417, 0, 0], ["Ag", "3g", 0.7508, 0, 0.5], ["Ge", "1a", 0, 0, 0], ["Ge", "2d", "1/3", "2/3", 0.5]], "relaxed_in": "HSE06", "starting_structure": "a measured one from the Crystallography Open Database"}, "notes_on_the_results": {"notes": ["The DFT code strained the relaxed crystal in HSE06. Its largest moment is 7.11 μB. Its stresses are corrected for a coarse k-mesh by runs of r²SCAN. r²SCAN has next to no gap there, so a second coarse mesh checks that correction.", "Elastic constants in GPa (atoms relaxed under strains of about 2%, x along a and y in the plane of a and b, averaged over magnetic domains): C₁₁ = 146, C₁₂ = 43.5, C₁₃ = 57.7, C₃₃ = 154, C₄₄ = 66.1.", "A polycrystal, by Hill's mean: bulk modulus 84.7 GPa, shear modulus 55.2 GPa, Young's modulus 136 GPa, Poisson's ratio 0.23.", "With 18 k-points on the coarse mesh in place of 12, the bulk and shear moduli are 84.7 and 55.4 GPa, and single strains' stiffnesses move by up to 1%.", "Held at HSE06's lattice and not its own, and with its atoms relaxed, r²SCAN gives a bulk modulus of 84.4 GPa and a shear modulus of 51.5 GPa."], "on_the_method": {"caveats": ["The DFT code strained the relaxed crystal in HSE06. Its largest moment is 7.11 μB. Its stresses are corrected for a coarse k-mesh by runs of r²SCAN.", "With 18 k-points on the coarse mesh in place of 12, the bulk and shear moduli are 84.7 and 55.4 GPa, and single strains' stiffnesses move by up to 1%."]}}, "run_times": {"this_calculation": ["r²SCAN relaxation in a fixed cell for the elastic constants, 9 runs (18 atoms, 308 k-points, spin-polarised): from 10 min to 3.0 h (both of those: 5 steps) on 16 vCPUs, summing to 9.7 h.", "HSE06 relaxation in a fixed cell for the elastic constants, 9 runs (18 atoms, 12 k-points, spin-polarised): from 15 min to 54 min (both of those: 5 steps) on 16 vCPUs, summing to 4.6 h.", "r²SCAN single point for the elastic constants, 17 runs (18 atoms, spin-polarised): from 28 s to 52 s (both of those: 18 k-points) on 4 vCPUs (AMD EPYC), summing to 11 min.", "r²SCAN single point for the elastic constants, 9 runs (18 atoms, 308 k-points, spin-polarised): 1.9 to 19 min each on 16 vCPUs, summing to 83 min.", "HSE06 single point for the elastic constants, 8 runs (18 atoms, 18 k-points, spin-polarised): 6.3 to 17 min each on 16 vCPUs, summing to 96 min.", "Together these used 277 vCPU-hours."]}}